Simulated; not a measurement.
{"formula": "BaCu2SiS4", "space_group": "I222", "property": "Seebeck coefficient against doping and temperature", "of": {"carriers": "holes"}, "method": {"name": "Boltzmann equation at a constant relaxation time, on HSE06's bands with spin–orbit coupling, as our own script fitted them to its levels and r²SCAN's", "program": "The DFT code and BoltzTraP2 26.3.1", "known_error": "In our only tests with gaps over 1 eV in r²SCAN, on three oxides and TiCoSb, whose gaps reach 2.2 eV, it fell short of all 14 measured coefficients, typically by a third."}, "notes": ["BoltzTraP2 interpolated the bands from 108 k-points that symmetry leaves distinct, and misses further points near the edges by about 1 meV.", "Each mass is that of one parabolic band with as many holes and the same conductivity or Seebeck coefficient.", "The values without an axis are for grains of all orientations side by side.", "While one sign of carrier conducts, the coefficient depends on how the relaxation time changes with energy, and not on its length. The second set of values has scattering in proportion to the density of states, which in doped crystals missed measurements by more, nearly always falling short, and sometimes had the wrong sign.", "The highest power factor is sought among the dopings of 10¹⁷ to 10²¹ per cm³ that give the coefficient the carriers' own sign, and leave the Fermi level within 0.5 eV of the gap.", "Doping only moves the Fermi level in the static crystal's bands, which is crude at 10²¹ per cm³. Phonon drag and polarons are left out, and whether the crystal can be so doped or so heated isn't calculated.", "The remaining notes are on the crystal's structure and ground state.", "r²SCAN puts Cu's and Ag's filled d levels too high, so such a compound's gap is typically 0.6 to 1.1 eV too narrow, and can close."], "values": {"net_doping_per_cm3": [1e+18, 1e+19, 1e+20, 1e+21], "seebeck_coefficient_microvolt_per_K": {"300 K": [425, 233, 81, 19], "600 K": [517, 321, 143, 39], "900 K": [572, 375, 189, 59]}, "seebeck_coefficient_with_scattering_by_density_of_states_microvolt_per_K": {"300 K": [374, 186, 49, -3], "600 K": [463, 268, 96, -4], "900 K": [514, 317, 133, 0]}, "seebeck_coefficient_by_axis_microvolt_per_K": {"a": {"300 K": [428, 235, 83, 23], "600 K": [522, 326, 148, 46], "900 K": [579, 382, 196, 68]}, "b": {"300 K": [426, 233, 80, 17], "600 K": [517, 321, 142, 33], "900 K": [571, 373, 186, 49]}, "c": {"300 K": [423, 231, 79, 20], "600 K": [514, 318, 140, 42], "900 K": [570, 373, 186, 65]}}, "conductivity_over_relaxation_time_1e18_per_ohm_m_s": {"300 K": [0.048, 0.47, 4.4, 29], "600 K": [0.044, 0.44, 4.2, 28], "900 K": [0.041, 0.41, 3.9, 26]}, "conductivity_over_relaxation_time_by_axis_1e18_per_ohm_m_s": {"a": {"300 K": [0.031, 0.31, 3.0, 22], "600 K": [0.03, 0.3, 2.9, 22], "900 K": [0.028, 0.28, 2.7, 21]}, "b": {"300 K": [0.064, 0.63, 5.9, 37], "600 K": [0.059, 0.59, 5.6, 35], "900 K": [0.055, 0.54, 5.1, 33]}, "c": {"300 K": [0.048, 0.48, 4.3, 27], "600 K": [0.044, 0.44, 4.1, 26], "900 K": [0.04, 0.4, 3.8, 25]}}, "fermi_level_below_the_valence_band_top_eV": {"300 K": [-0.06, 0.0, 0.12, 0.48], "600 K": [-0.18, -0.06, 0.1, 0.47], "900 K": [-0.33, -0.14, 0.07, 0.45]}, "conductivity_mass_in_electron_masses": {"300 K": [0.59, 0.6, 0.64, 0.99], "600 K": [0.63, 0.64, 0.68, 1.0], "900 K": [0.69, 0.69, 0.72, 1.1]}, "seebeck_mass_in_electron_masses": {"300 K": [0.59, 0.59, 0.61, 0.65], "600 K": [0.6, 0.6, 0.61, 0.66], "900 K": [0.61, 0.62, 0.62, 0.67]}, "highest_power_factor_over_relaxation_time_1e10_W_per_m_K2_s": {"300 K": 3.2, "600 K": 8.5, "900 K": 15}, "doping_at_that_power_factor_per_cm3": {"300 K": 4e+19, "600 K": 1e+20, "900 K": 2e+20}, "seebeck_coefficient_at_that_power_factor_microvolt_per_K": {"300 K": 137, "600 K": 140, "900 K": 148}, "gap_of_these_bands_eV": 2.18}, "structure": {"cell": {"a": 6.107, "b": 7.279, "c": 8.046}, "sites": [["Ba", "2a", 0, 0, 0], ["Cu", "4j", 0, 0.5, 0.1627], ["Si", "2c", 0, 0, 0.5], ["S", "8k", 0.2029, 0.1678, 0.6554]], "relaxed_in": "r²SCAN", "starting_structure": "a calculated one, made by putting other elements into a structure from the Materials Project or the Crystallography Open Database and relaxing it with the learned potential PET-OMat"}, "ground_state": {"method": "r²SCAN", "program": "dft", "energy_above_hull_meV_per_atom": 39, "magnetic_order": "none"}, "notes_on_the_results": {"notes": ["The bands are r²SCAN's, corrected by a fit to HSE06's own levels at 53 k-points. Near the edges the fit misses a point that is left out of it by about 1 meV, on average.", "The bands have a gap of 2.18 eV, against a gap of 1.37 eV in r²SCAN with spin–orbit coupling.", "Within 0.3 eV of their top, the valence bands have maxima at the zone-boundary point k = (0, 0, 1) (one valley). Here k is in the reciprocal axes of the conventional cell. Valleys with a barrier of under 15 meV between them count as one."]}, "run_times": {"this_property": ["r²SCAN+SOC single point with band energies, 3 runs (8 atoms, 4×4×4 k-mesh): from 10 s (bands at 31 k-points) to 16 s (bands at 46 k-points) on 16 vCPUs (AMD EPYC), summing to 41 s.", "r²SCAN+SOC single point with band energies (8 atoms, 4×4×4 k-mesh, bands at 8 k-points): 23 s on 4 vCPUs (Intel Xeon).", "Gaussian-process model of a hybrid's correction to the bands, 3 runs: 1 to 2 s each on 4 vCPUs (AMD EPYC), summing to 4 s.", "HSE06+SOC single point with band energies, 2 runs (8 atoms, 3×3×3 k-mesh, light settings): 58 s (bands at 20 k-points) and 68 s (bands at 25 k-points) on 16 vCPUs (AMD EPYC).", "BoltzTraP2, band interpolation and Boltzmann transport (8 atoms, 6 bands, 108 irreducible k-points): 5 s on 4 vCPUs (AMD EPYC).", "BoltzTraP2, band interpolation and search for valleys (8 atoms, 6 bands, 108 irreducible k-points): 2 s on 4 vCPUs (AMD EPYC).", "Together these used 47 vCPU-minutes."]}}